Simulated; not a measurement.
{"formula": "La3NiRh6Pt2", "space_group": "R-3m", "property": "plasma frequency and Fermi velocity", "method": {"name": "r²SCAN", "program": "The DFT code and BoltzTraP2 26.3.1", "known_error": "In our tests on 28 metals, its plasma frequencies missed the measured ones by 13% in the median and were mostly too high, most of all in the magnets Fe and FeSn, at 1.7 and 2.6 times the measured."}, "notes": ["BoltzTraP2 interpolated the bands from 290 irreducible k-points. The sums over the Fermi surface are at 300 K, without spin–orbit coupling. The plasma frequency is Drude's, unscreened. All electrons are taken to have one mean free path λ, which isn't calculated. Correlations that make electrons heavier are left out."], "values": {"plasma_frequency_eV": 2.98, "rms_fermi_velocity_1e5_m_per_s": 3.43, "resistivity_times_mean_free_path_1e-16_ohm_m2": 19.9, "lowest_plasma_frequency_eV": 2.68, "highest_plasma_frequency_eV": 3.12, "resistivity_times_mean_free_path_along_best_axis_1e-16_ohm_m2": 18.9, "resistivity_times_mean_free_path_along_worst_axis_1e-16_ohm_m2": 22.1}, "structure": {"cell": {"a": 5.372, "c": 25.909}, "sites": [["La", "3a", 0, 0, 0], ["La", "6c", 0, 0, 0.139], ["Ni", "3b", 0, 0, 0.5], ["Rh", "18h", 0.1661, 0.8339, 0.4178], ["Pt", "6c", 0, 0, 0.3324]], "relaxed_in": "r²SCAN", "starting_structure": "a calculated one from the Open Quantum Materials Database"}, "ground_state": {"method": "r²SCAN", "program": "dft", "energy_above_hull_meV_per_atom": 44, "magnetic_order": "none"}, "notes_on_the_results": {"notes": ["The plasma frequency is 3.12 eV in the ab plane and 2.68 along c, with a root mean square of 2.98. On their own k-mesh, these sums have 0.52 states per eV and atom at the Fermi level.", "The resistivity times λ is 18.9 × 10⁻¹⁶ Ω m² in the ab plane and 22.1 along c, with a harmonic mean of 19.9."]}, "run_times": {"this_property": ["r²SCAN single point with band energies (12 atoms, 242 k-points, bands at 48 k-points): 39 s on 4 vCPUs (Intel Xeon).", "r²SCAN single point with band energies, 4 runs (12 atoms, 242 k-points): from 13 s (bands at 132 k-points) to 45 s (bands at 320 k-points) on 16 vCPUs (Intel Xeon), summing to 2.1 min.", "BoltzTraP2, band interpolation and Boltzmann transport, 3 runs (12 atoms, 9 bands): from 3 s (48 irreducible k-points) to 3 s (290 irreducible k-points) on 4 vCPUs (Intel Xeon), summing to 9 s.", "Together these used 36 vCPU-minutes."]}}